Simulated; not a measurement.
{"formula": "Sr3InGaSi2", "space_group": "Imm2", "property": "orbital make-up of the electronic states", "method": {"name": "r²SCAN, with Löwdin's projections of the states", "program": "our DFT code", "known_error": "In our tests on 61 crystals, our DFT code and VASP agreed within 0.05 eV on a centre and 1 point on a share nine times in ten, but another choice of orbitals often changes a share by 10 to 60% of itself, and typically moves a centre by 0.1 eV, or by 0.3 for an early metal's d and 0.7 for a metal's p."}, "notes": ["Our DFT code projects the states on free atoms' orbitals, made orthogonal by Löwdin's method, and our own script averages over energy, so counts and shares are approximate.", "A shell's centre is the mean energy of the middle 80% of its filled states, over all its element's atoms, and its marks are the means around their 10% and 90% points. Its count includes its share of the bonds, so a formally empty shell has one too.", "Energies are from the Fermi level, and states are counted down to −17 eV. A shell may have gaps between its marks, so its centre is a mean and needn't be a level. Weight in a distant band can pull a mark far out, and the centre too.", "Densities of states are of both spins, and are converged to about 5%, except beside narrow peaks and in dips. Those at the Fermi level are averaged over about 0.1 eV, so beside a steep edge they take in its tail.", "The rest of the states lies in shells that aren't named, such as most elements' outer s, or in no orbital, as between the atoms. Most metals' empty p shells aren't projected on, so their neighbours' counts and shares take in part of that weight.", "The empty d shell of Sr is projected on for the shares, and not for the counts.", "The d shell of Sr is wide enough to take in part of the neighbours' states, so its weight at the Fermi level can be too high.", "These states are calculated without spin–orbit coupling, which would split In 5p."], "values": {"filled_shells": {"In 5s": {"electrons_per_atom": 1.2, "centre_eV": -6.19, "lower_mark_eV": -8.8, "upper_mark_eV": -3.0}, "In 5p": {"electrons_per_atom": 2.5, "centre_eV": -2.65, "lower_mark_eV": -7.4, "upper_mark_eV": -0.6}, "Ga 4s": {"electrons_per_atom": 1.2, "centre_eV": -6.91, "lower_mark_eV": -9.2, "upper_mark_eV": -3.4}, "Ga 4p": {"electrons_per_atom": 2.6, "centre_eV": -2.72, "lower_mark_eV": -7.2, "upper_mark_eV": -0.6}, "Si 3p": {"electrons_per_atom": 3.7, "centre_eV": -2.0, "lower_mark_eV": -4.6, "upper_mark_eV": -0.8}}, "states_at_the_fermi_level_per_eV_per_atom": 0.27, "mean_states_per_eV_per_atom_in_ranges_from_the_fermi_level": {"−1.5 to 0 eV": 0.49, "−0.3 to 0 eV": 0.28, "0 to 0.3 eV": 0.27, "0 to 1.5 eV": 0.47}, "shares_at_the_fermi_level_percent": {"Sr 4d": 53, "Si 3p": 17, "Ga 4p": 12, "In 5p": 11, "Ga 4s": 2, "In 5s": 2, "the rest": 5}, "states_at_the_fermi_level_per_eV_per_atom_of_its_element": {"Sr 4d": 0.33, "In 5s": 0.035, "In 5p": 0.2, "Ga 4s": 0.036, "Ga 4p": 0.21, "Si 3p": 0.15}}, "structure": {"cell": {"a": 4.25, "b": 4.832, "c": 19.46}, "sites": [["Sr", "2a", 0, 0, 0], ["Sr", "2a", 0, 0, 0.3702], ["Sr", "2b", 0, 0.5, 0.6788], ["In", "2b", 0, 0.5, 0.2488], ["Ga", "2b", 0, 0.5, 0.1136], ["Si", "2a", 0, 0, 0.5446], ["Si", "2a", 0, 0, 0.8291]], "relaxed_in": "r²SCAN", "starting_structure": "a calculated one from the Open Quantum Materials Database"}, "ground_state": {"method": "r²SCAN", "program": "our DFT code", "energy_above_hull_meV_per_atom": 42, "magnetic_order": "none"}, "notes_on_the_results": {"notes": ["Within 1.5 eV of the Fermi level the density of states, per eV and atom and averaged over about 0.1 eV, is highest (0.80) at −1.10 eV. It stays above half of that from −2.78 to −0.68 eV, which reaches beyond those 1.5 eV. Within 1.5 eV of the Fermi level it is lowest (0.24) at −0.35 eV."]}, "run_times": {"this_property": ["Our DFT code, r²SCAN single point with density of states, 2 runs (7 atoms, 9×9×9 k-mesh, 16×16×16 k-mesh for the density of states): 55 to 61 s each on 16 vCPUs (AMD EPYC).", "Of these, the runs added for the analysis of the shells (methods run: r²SCAN) used 16 vCPU-minutes.", "Of these, the runs added for the analysis of the Fermi level (methods run: r²SCAN) used 15 vCPU-minutes.", "A calculation may also rest on runs that weren't added for it."]}}